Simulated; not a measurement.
{"formula": "Ba2MgAg2", "space_group": "P4/mbm", "property": "electric field gradients and quadrupole couplings", "method": {"name": "r²SCAN", "program": "dft", "known_error": "In our tests on 74 crystals, 83 quadrupole couplings of various elements lay typically 10% from the measured ones, and within 25% four times in five, though small ones can be far off."}, "notes": ["The gradients are for atoms at rest. Vzz is the tensor's principal value of largest size. A coupling is the size of eQVzz/h, for the isotope's tabulated quadrupole moment Q (Stone, IAEA, INDC(NDS)-0833, 2021)."], "caution": "Some of these results are doubtful; see the notes after them.", "values": {"sites": {"Ba": {"Vzz_1e21_V_per_m2": -4.04, "asymmetry": 0.12, "isotope": "137Ba", "quadrupole_coupling_size_MHz": 23.1, "highest_NQR_line_MHz": 11.6}, "Mg": {"Vzz_1e21_V_per_m2": 0.44, "asymmetry": 0.0, "Vzz_axis": "along c", "isotope": "25Mg", "quadrupole_coupling_size_MHz": 2.13, "highest_NQR_line_MHz": 0.639}, "Ag": {"Vzz_1e21_V_per_m2": 7.49, "asymmetry": 0.28}}}, "structure": {"cell": {"a": 8.533, "c": 4.627}, "sites": [["Ba", "4g", 0.1791, 0.6791, 0], ["Mg", "2b", 0, 0, 0.5], ["Ag", "4h", 0.3807, 0.8807, 0.5]], "relaxed_in": "r²SCAN", "starting_structure": "a calculated one from the Alexandria database"}, "ground_state": {"method": "r²SCAN", "program": "dft", "energy_above_hull_meV_per_atom": 40, "magnetic_order": "none"}, "notes_on_the_results": {"notes": ["At Ba and Ag, a coarser mesh of k-points may change the gradient by up to a quarter, or by 0.04 × 10²¹ V/m² where it is small.", "The remaining notes are on the crystal's structure and ground state.", "Another structure of this formula, one from Alexandria in space group C2/m, lies 20 meV per atom below the crystal."]}, "run_times": {"this_property": ["r²SCAN single point with electric field gradients, 2 runs (10 atoms): 14 s (576 k-points) and 20 s (1,176 k-points) on 16 vCPUs (AMD EPYC)."]}}